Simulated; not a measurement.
{"formula": "NaSc(SO4)2", "space_group": "C2/m", "property": "spin–orbit splittings at the band edges", "method": {"name": "r²SCAN with spin–orbit coupling", "program": "dft", "known_error": "In our tests on 11 semiconductors with no atom heavier than tellurium, r²SCAN's split-off energies were typically 5% under the measured ones (in Carrier and Wei, arXiv:cond-mat/0403409), while its gaps are usually too narrow, and its spin splittings have had only one test against measurement (Sakano et al., arXiv:1205.3005)."}, "notes": ["The bands, and so the gap, were made self-consistent with spin–orbit coupling, with no atom moved.", "The crystal has an inversion, which with time reversal keeps every level twofold, so no band's spins are split.", "Coordinates of k are in the reciprocal axes of the conventional cell.", "The remaining notes are on the crystal's structure and ground state.", "The gap in r²SCAN is typically 20 to 30% too narrow, by our tests."], "values": {"r²SCAN_gap_without_the_coupling_eV": 4.69, "r²SCAN_gap_with_the_coupling_eV": 4.69, "valence_top_at": "zone-boundary point k = (1, 0, 0)", "conduction_bottom_at": "zone-boundary point k = (1, 0, 0)", "valence_spin_splitting_meV": 0, "valence_spin_splitting_coefficient_α_eV_Å": 0, "conduction_spin_splitting_meV": 0, "conduction_spin_splitting_coefficient_α_eV_Å": 0}, "structure": {"cell": {"a": 8.259, "b": 5.307, "c": 7.164, "beta": 90.07}, "sites": [["Na", "2a", 0, 0, 0], ["Sc", "2c", 0, 0, 0.5], ["S", "4i", 0.3555, 0, 0.2679], ["O", "4i", 0.2399, 0, 0.4262], ["O", "4i", 0.2771, 0, 0.0885], ["O", "8j", 0.0392, 0.2722, 0.7107]], "relaxed_in": "r²SCAN", "starting_structure": "a calculated one, made by putting other elements into a structure from the Materials Project or the Crystallography Open Database and relaxing it with the learned potential PET-OMat"}, "ground_state": {"method": "r²SCAN", "program": "dft", "energy_above_hull_meV_per_atom": 1, "magnetic_order": "none"}, "notes_on_the_results": {"notes": ["Without the coupling, neither edge is a threefold level that lies clear of the other bands, so no split-off energy is given."]}, "run_times": {"this_property": ["r²SCAN+SOC single point with band energies (12 atoms, 60 k-points, with a search for the band edges over many further k-points): 16 s on 16 vCPUs (Intel Xeon)."]}}